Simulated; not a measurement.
{"formula": "Zr6Fe2Ga", "space_group": "Immm", "property": "electric field gradients and quadrupole couplings", "method": {"name": "r²SCAN", "program": "dft", "known_error": "In our tests on 74 crystals, none a known magnet or with a U, 83 quadrupole couplings lay typically 10% from the measured ones, but small ones can be far off, and in four salts with nearly degenerate d orbitals Fe's Mössbauer splittings were mostly 1.6 to 3 times too large."}, "notes": ["The gradients are for atoms at rest. Vzz is the tensor's principal value of largest size. A coupling is the size of eQVzz/h, for the isotope's tabulated quadrupole moment Q (Stone, IAEA, INDC(NDS)-0833, 2021). A site's number counts its element's sites in the structure's order.", "The gradients are those of the magnetic state, whose order, uneven filling of the orbitals or slight distortion can give a site a gradient or an asymmetry that the structure's symmetry forbids. Where it makes a site's atoms differ, the largest is given. An NQR line leaves out the hyperfine field of that order, which would split it.", "The remaining notes are on the crystal's structure and ground state.", "r²SCAN puts the magnetic metals Cr, Fe and Co too low in energy beside many of their compounds, so one that has been made can seem unstable, most of all where that element is among its competing phases.", "r²SCAN can give a metal moments that are too large, or that the real one lacks, and can choose the wrong order."], "caution": "The crystal's structure or ground state is in some doubt; see the notes after the results.", "structure": {"cell": {"a": 8.405, "b": 8.648, "c": 9.863}, "sites": [["Zr", "8l", 0, 0.3036, 0.2351], ["Zr", "8m", 0.19, 0, 0.1683], ["Zr", "8n", 0.2931, 0.3092, 0], ["Fe", "4g", 0, 0.1682, 0], ["Fe", "4i", 0, 0, 0.3789], ["Ga", "2b", 0, 0.5, 0.5], ["Ga", "2d", 0.5, 0, 0.5]], "relaxed_in": "r²SCAN", "starting_structure": "a calculated one from the Alexandria database"}, "values": {"sites": {"Zr1": {"Vzz_1e21_V_per_m2": 7.26, "asymmetry": 0.33, "isotope": "91Zr", "quadrupole_coupling_size_MHz": 30.9, "highest_NQR_line_MHz": 9.08}, "Zr2": {"Vzz_1e21_V_per_m2": 1.52, "asymmetry": 0.59, "isotope": "91Zr", "quadrupole_coupling_size_MHz": 6.47, "highest_NQR_line_MHz": 1.83}, "Zr3": {"Vzz_1e21_V_per_m2": -10.4, "asymmetry": 0.43, "isotope": "91Zr", "quadrupole_coupling_size_MHz": 44.3, "highest_NQR_line_MHz": 12.8}, "Fe1": {"Vzz_1e21_V_per_m2": 0.95, "asymmetry": 0.17}, "Fe2": {"Vzz_1e21_V_per_m2": 6.47, "asymmetry": 0.05}, "Ga1": {"Vzz_1e21_V_per_m2": -0.65, "asymmetry": 0.2, "Vzz_axis": "along a", "isotope": "69Ga", "quadrupole_coupling_size_MHz": 2.68, "highest_NQR_line_MHz": 1.35}, "Ga2": {"Vzz_1e21_V_per_m2": -2.02, "asymmetry": 0.24, "Vzz_axis": "along b (towards a neighbouring Fe)", "isotope": "69Ga", "quadrupole_coupling_size_MHz": 8.34, "highest_NQR_line_MHz": 4.21}}}, "ground_state": {"method": "r²SCAN", "program": "dft", "energy_above_hull_meV_per_atom": 146, "magnetic_order": "ferrimagnetic", "kind_of_order_is_decided_in_this_method": false}, "notes_on_the_results": {"notes": ["By Löwdin's projections, Ga1's p orbital along the axis of Vzz holds 0.93 electrons, and the two across it 0.94 each on average; Ga2's p orbital along the axis of Vzz holds 0.93 electrons, and the two across it 0.93 each on average. These counts move charge from anions to cations, so they compare only between sites with like neighbours, and to about 0.03 electron. In our tests an imbalance of under 0.2 electron followed the gradient poorly.", "At Zr1, Zr2, Zr3, Fe1 and Fe2, a coarser mesh of k-points may change the gradient by up to a quarter, or by 0.04 × 10²¹ V/m² where it is small.", "The remaining notes are on the crystal's structure and ground state.", "The magnetic order is undecided, since the lowest states are too close to rank with confidence."]}, "run_times": {"this_property": ["r²SCAN single point with electric field gradients, 2 runs (18 atoms, spin-polarised): 48 s (256 k-points) and 5.3 min (8×8×8 k-mesh) on 16 vCPUs.", "r²SCAN single point (18 atoms, 256 k-points, spin-polarised): 55 s on 16 vCPUs (AMD EPYC).", "Together these used 1.9 vCPU-hours."]}}